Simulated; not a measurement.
{"formula": "Mo5Al22", "space_group": "Fdd2", "property": "orbital make-up of the electronic states", "method": {"name": "r²SCAN, with Löwdin's projections of the states", "program": "our DFT code", "known_error": "In our tests on 61 crystals, our DFT code and VASP agreed within 0.05 eV on a centre and 1 point on a share nine times in ten, but another choice of orbitals often changes a share by 10 to 60% of itself, and typically moves a centre by 0.1 eV, or by 0.3 for an early metal's d and 0.7 for a metal's p."}, "notes": ["Our DFT code projects the states on free atoms' orbitals, made orthogonal by Löwdin's method, and our own script averages over energy, so counts and shares are approximate.", "A shell's centre is the mean energy of the middle 80% of its filled states, over all its element's atoms, and its marks are the means around their 10% and 90% points. Its count includes its share of the bonds, so a formally empty shell has one too.", "Energies are from the Fermi level, and states are counted down to −17 eV. A shell may have gaps between its marks, so its centre is a mean and needn't be a level. Weight in a distant band can pull a mark far out, and the centre too.", "Densities of states are of both spins, and are converged to about 5%, except beside narrow peaks and in dips. Those at the Fermi level are averaged over about 0.1 eV, so beside a steep edge they take in its tail.", "The rest of the states lies in shells that aren't named, such as most elements' outer s, or in no orbital, as between the atoms. Most metals' empty p shells aren't projected on, so their neighbours' counts and shares take in part of that weight."], "values": {"filled_shells": {"Mo 4d": {"electrons_per_atom": 5.8, "centre_eV": -2.15, "lower_mark_eV": -5.1, "upper_mark_eV": -0.7}, "Al 3p": {"electrons_per_atom": 2.1, "centre_eV": -4.26, "lower_mark_eV": -8.6, "upper_mark_eV": -1.2}}, "states_at_the_fermi_level_per_eV_per_atom": 0.14, "mean_states_per_eV_per_atom_in_ranges_from_the_fermi_level": {"−1.5 to 0 eV": 0.48, "−0.3 to 0 eV": 0.19, "0 to 0.3 eV": 0.16, "0 to 1.5 eV": 0.29}, "shares_at_the_fermi_level_percent": {"Mo 4d": 45, "Al 3p": 41, "the rest": 14}, "states_at_the_fermi_level_per_eV_per_atom_of_its_element": {"Mo 4d": 0.34, "Al 3p": 0.07}}, "structure": {"cell": {"a": 9.146, "b": 73.176, "c": 4.901}, "sites": [["Mo", "8a", 0, 0, 0], ["Mo", "16b", 0.0327, 0.141, 0.7692], ["Mo", "16b", 0.1082, 0.3048, 0.7514], ["Al", "16b", 0.0032, 0.3415, 0.7565], ["Al", "16b", 0.0157, 0.1041, 0.8211], ["Al", "16b", 0.0221, 0.2411, 0.5784], ["Al", "16b", 0.0292, 0.4162, 0.8404], ["Al", "16b", 0.04, 0.0188, 0.4983], ["Al", "16b", 0.0409, 0.1221, 0.2988], ["Al", "16b", 0.0688, 0.3242, 0.2455], ["Al", "16b", 0.0727, 0.2222, 0.0924], ["Al", "16b", 0.0849, 0.4354, 0.328], ["Al", "16b", 0.1022, 0.0367, 0.0005], ["Al", "16b", 0.1203, 0.203, 0.5793]], "relaxed_in": "r²SCAN", "starting_structure": "a calculated one from the Materials Project"}, "ground_state": {"method": "r²SCAN", "program": "our DFT code", "energy_above_hull_meV_per_atom": 7, "magnetic_order": "none"}, "notes_on_the_results": {"notes": ["Within 1.5 eV of the Fermi level the density of states, per eV and atom and averaged over about 0.1 eV, is highest (0.95) at −1.35 eV. It stays above half of that from −2.73 to −0.88 eV. Within 1.5 eV of the Fermi level it is lowest (0.14) at −0.05 eV."]}, "run_times": {"this_property": ["Our DFT code, r²SCAN single point with density of states (54 atoms, 8×8×8 k-mesh, 15×15×15 k-mesh for the density of states): 47 min on 16 vCPUs (AMD EPYC)."]}}